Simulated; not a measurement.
{"material": "amorphous Si₅₈Al₄₂ oxide", "nominal_atomic_percent": {"Al": 15.05, "O": 64.16, "Si": 20.79}, "how_its_cells_were_made": "The learned potential PET-MAD-S 1.6 cooled 6 melts of about 101 atoms (starting temperature 3700 to 4300 K) at 82 to 95 K/ps, with its pressure corrected to DFT's, to 45% of their starting temperature, and then to 300 K in a few ps. VASP, in r²SCAN+rVV10 without spin, then relaxed each glass's atoms and volume at 0 K. Springs kept the hot anions from pairing. So fast a quench leaves more disorder than a real glass has, and the composition may really crystallise or unmix.", "cell": "Number 5 of 6. One cell's values scatter about the glass's.", "atoms_in_the_cell": {"Al": 16, "O": 66, "Si": 21}, "structure": {"method": "A learned potential's quench, last relaxed in r²SCAN+rVV10 by our DFT code.", "cubic_cell_side_angstrom": 11.267, "positions_angstrom": {"Al": [[5.48, 10.36, 9.08], [0.34, 8.43, 3.44], [8.71, 7.12, 4.06], [8.25, 2.65, 7.0], [3.54, 5.85, 10.05], [6.93, 5.0, 5.71], [3.18, 1.42, 2.61], [9.77, 2.12, 1.91], [5.19, 3.28, 6.26], [5.75, 4.5, 0.32], [3.05, 3.02, 0.38], [0.43, 1.45, 10.72], [9.66, 4.48, 4.54], [10.02, 0.18, 6.24], [9.43, 1.24, 9.03], [10.07, 1.94, 4.36]], "O": [[7.01, 7.96, 7.71], [9.95, 5.83, 3.33], [3.63, 4.74, 3.61], [3.09, 6.71, 6.29], [8.37, 5.58, 5.07], [0.3, 7.38, 2.07], [3.63, 7.15, 11.24], [5.73, 8.44, 1.45], [10.21, 8.06, 4.68], [6.51, 3.97, 10.12], [2.4, 3.02, 2.13], [11.11, 1.48, 9.13], [9.22, 0.32, 4.61], [8.59, 3.02, 8.77], [10.42, 9.86, 6.63], [2.12, 0.17, 2.96], [4.82, 0.37, 10.09], [1.91, 3.09, 4.81], [5.11, 8.61, 5.93], [1.78, 2.71, 10.4], [5.1, 1.62, 6.21], [2.17, 5.09, 9.31], [4.66, 10.54, 7.61], [3.64, 9.88, 0.55], [2.67, 9.33, 6.44], [11.22, 9.97, 2.8], [4.45, 1.79, 3.66], [9.49, 7.39, 7.22], [6.83, 3.71, 6.92], [8.91, 2.95, 5.43], [4.32, 10.78, 4.94], [7.52, 7.98, 5.08], [5.85, 4.06, 4.65], [8.79, 8.44, 9.55], [4.0, 4.39, 11.12], [9.3, 11.18, 10.14], [1.1, 5.06, 3.16], [11.02, 1.29, 2.87], [10.45, 2.59, 0.34], [11.12, 5.06, 0.92], [8.92, 1.02, 7.34], [5.59, 3.82, 1.93], [8.37, 1.17, 2.28], [4.45, 6.31, 8.63], [11.06, 4.28, 5.62], [6.7, 0.7, 4.41], [5.78, 6.24, 6.3], [3.69, 1.38, 0.87], [6.37, 6.1, 0.56], [7.77, 9.65, 0.29], [8.14, 5.79, 8.78], [11.07, 4.22, 9.62], [0.74, 0.34, 0.7], [11.21, 1.61, 5.77], [5.7, 6.18, 3.11], [4.05, 4.35, 6.86], [7.55, 10.03, 2.9], [7.18, 10.5, 9.0], [5.75, 11.08, 1.32], [9.78, 3.29, 3.19], [5.28, 8.9, 10.07], [7.94, 7.35, 2.47], [1.32, 3.23, 7.56], [1.76, 8.05, 4.34], [8.85, 4.54, 10.95], [0.68, 7.68, 6.69]], "Si": [[10.5, 8.28, 6.33], [4.47, 0.02, 0.31], [8.26, 9.94, 10.03], [7.94, 0.22, 3.52], [2.22, 4.01, 3.49], [8.37, 7.39, 8.39], [11.23, 5.87, 2.33], [4.44, 8.52, 0.08], [5.2, 4.63, 3.25], [6.77, 9.84, 1.5], [2.08, 7.92, 5.9], [0.77, 3.09, 6.03], [0.67, 0.02, 2.3], [1.29, 3.79, 9.1], [7.95, 4.38, 9.59], [4.17, 9.87, 6.28], [6.44, 7.83, 6.21], [6.52, 6.94, 1.91], [4.23, 5.92, 7.11], [10.4, 4.19, 11.08], [5.14, 0.88, 4.79]]}}, "density": {"method": "The volume that VASP's r²SCAN+rVV10 gave after the learned potential's quench.", "known_error": "It was 4% from the measured density (root mean square) in 45 oxide glasses and dense films.", "g_per_cm3": 2.41}, "thermal_conductivity": {"method": "Calculated by the harmonic theory of Allen and Feldman, in r²SCAN+rVV10 without spin, by our plane-wave PAW DFT code. That relaxed the cell's atoms again at its volume, to 0.003 eV/Å, and found its force constants by perturbation theory, at 500 eV and Γ. They were interpolated to 4×4×4 wavevectors, with the long-ranged forces of the Born charges. A mode's diffusivity sums its couplings to the others by the heat flux, and we gave that sum's delta function a Gaussian's standard deviation of 1.5 meV, which is four spacings of the lower half of the modes. The modes have Bose–Einstein statistics, and the structure is frozen at every temperature. Anharmonicity, the long free paths of sound waves, any electrons' heat and a film's interfaces are left out.", "known_error": "It usually reads low, and it failed its check on films. For about 55 bulk oxide glasses at room temperature, it gave a median 0.8 of the measured value, and 0.65 to 1.1 for eight in ten. About a quarter of those were measured as diffusivities, which we multiplied by our own heat capacities. For 19 oxide and nitride films the median was 0.8 too, but that range was 0.5 to 1.6, and it predicted the changes between one laboratory's films no better than assuming none. In–Zn and In–Ga–Zn oxides read 0.45 to 0.75, and no oxide of Hf or Zr could be checked. Other temperatures are nearly unchecked, and the cold values can be much lower still, as Si₃N₄'s was at 100 K.", "at_300_k_w_per_m_k": 0.897, "along_x_y_and_z_at_300_k_w_per_m_k": [0.887, 0.907, 0.898], "by_temperature_w_per_m_k": {"100 K": 0.414, "150 K": 0.594, "200 K": 0.726, "250 K": 0.823, "300 K": 0.897, "400 K": 0.998, "500 K": 1.06, "600 K": 1.1}}, "dielectric_response": {"method": "Perturbation theory in r²SCAN+rVV10 by our DFT code, on a shifted 2×2×2 mesh, with the ions' part from the harmonic modes at Γ. One soft mode can dominate that part in a cell.", "known_error": "These weren't themselves checked against measurements. In 356 oxide cells both constants were a median 2% above those of a method in VASP, whose static constant erred by about 25% against measured oxides. That one was 1.6 to 1.8 times too high for five of nine films with much La or Zr, and only 0.4 to 0.6 of the four highest measured constants, those of Nb₂O₅, SrTa₂O₆, LaLuO₃ and a bismuth borate.", "electronic_dielectric_constant": 2.3, "static_dielectric_constant": 4.7, "mean_born_charges_e": {"Al": 2.63, "O": -1.65, "Si": 3.17}}, "run_times": ["r²SCAN+rVV10 relaxation, perturbation theory with a field and Allen–Feldman sums in our DFT code (103 atoms): 393 s on 16 vCPUs (AMD EPYC)."]}